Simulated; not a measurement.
{"formula": "RbAuUSe3", "space_group": "Cmcm", "property": "a calculation that gave no result", "of": {"calculation": "a core-hole calculation", "settings": {"element": "Se", "functional": "hse06"}}, "method": {"name": "a core-hole calculation in HSE06, for the crystal as relaxed in r²SCAN+rVV10", "program": "dft"}, "notes": ["The remaining notes are on the crystal's structure and ground state.", "A partly filled 5f shell has several states in r²SCAN, and a calculation can end in one that is up to 0.1 eV per atom above the lowest, with another gap and another ranking of the magnetic orders.", "The ground state's moments on uranium are the spins alone, without the orbital moments that spin–orbit coupling brings. The real moments on uranium, and their order, may be quite different, or they may vanish.", "r²SCAN puts the filled 5f levels of uranium too high and the empty ones too low, so the real gap may be much wider than r²SCAN's.", "The ground state leaves out spin–orbit coupling, which may narrow its gap.", "r²SCAN+rVV10 can choose the wrong magnetic order, or give one to a crystal that really has none."], "caution": "The crystal's structure or ground state is in some doubt; see the notes after the results.", "structure": {"cell": {"a": 4.171, "b": 15.013, "c": 10.738}, "sites": [["Rb", "4c", 0, 0.2517, 0.25], ["Au", "4c", 0, 0.5442, 0.25], ["U", "4a", 0, 0, 0], ["Se", "4c", 0, 0.9336, 0.25], ["Se", "8f", 0, 0.3707, 0.5438]], "relaxed_in": "r²SCAN+rVV10", "starting_structure": "a calculated one from the Materials Project"}, "ground_state": {"method": "r²SCAN+rVV10", "program": "dft", "energy_above_hull_meV_per_atom": 0, "magnetic_order": "ferromagnetic", "kind_of_order_is_decided_in_this_method": false}, "notes_on_the_results": {"notes": ["The electrons did not reach self-consistency.", "The remaining notes are on the crystal's structure and ground state.", "The magnetic order is undecided, since the lowest states are too close to rank with confidence.", "The magnetic order is in doubt, since the runs that ranked the orders may have filled the orbitals differently."]}, "run_times": {"this_calculation": ["HSE06 single point (12 atoms, 24 k-points, spin-polarised): 14 min on 16 vCPUs (AMD EPYC).", "PBEsol+U DFPT permittivity and Born charges with their ground state (12 atoms, 120 k-points, 672-point k-mesh for the field's response in a reduced basis, spin-polarised): 22 min on 32 vCPUs (AMD EPYC).", "pydefect, image-charge correction: 1 s on 4 vCPUs (AMD EPYC).", "HSE06 ΔSCF core-level binding energy from a ground state and a core-hole run, with its SCF unconverged (36 atoms, 8 k-points, spin-polarised): 3.8 min on 32 vCPUs (AMD EPYC).", "Together these used 18 vCPU-hours."]}}